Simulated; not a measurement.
{"formula": "BaCu4S3", "space_group": "Cmcm", "property": "point defect", "of": {"defect": "S vacancy", "site": ["S", "8f", 0, 0.3504, 0.5513]}, "method": {"name": "HSE06 supercell at one k-point, with the atoms held where r²SCAN left them after a search in PBEsol, and corrected for its size", "program": "VASP 6.6.1, with our DFT code for the band gap and the permittivities, and pydefect 0.10.1 for the correction", "known_error": "Seven anion vacancies' levels were 0.5 eV from measured ones on average."}, "notes": ["VASP then ran HSE06 on one of the defect's structures and on the perfect cell, with the atoms held. Those are the states that were stable in r²SCAN or might become so, and the hybrid hasn't tested any other charge. The valence-band top is the perfect cell's highest level, moved by r²SCAN's step from its k-point to the true top, and the gap of 0.9 eV is HSE06's by our DFT code.", "The remaining notes are on the crystal's structure and ground state.", "r²SCAN puts Cu's and Ag's filled d levels too high, so such a compound's gap is typically 0.6 to 1.1 eV too narrow, and can close."], "caution": "Some of these results are doubtful; see the notes after them.", "values": {"host_band_gap_eV": 0.88, "stable_charges": [0], "further_charges_may_be_stable": true, "transition_levels": []}, "structure": {"cell": {"a": 3.93, "b": 14.476, "c": 10.099}, "sites": [["Ba", "4c", 0, 0.2544, 0.25], ["Cu", "8f", 0, 0.092, 0.5218], ["Cu", "8f", 0, 0.5026, 0.1267], ["S", "4c", 0, 0.9422, 0.25], ["S", "8f", 0, 0.3504, 0.5513]], "relaxed_in": "r²SCAN", "starting_structure": "a measured one from the Crystallography Open Database"}, "ground_state": {"method": "r²SCAN", "program": "our DFT code", "energy_above_hull_meV_per_atom": 9, "magnetic_order": "none"}, "notes_on_the_results": {"notes": ["The perfect crystal gains by a distortion that a defect or a carrier set off in another calculation, so it is probably unstable at 0 K, and these numbers are for the undistorted form.", "Charges from +2 to 0 were calculated, in a supercell of 80 atoms whose images lie 10.1 Å apart. There, at one mean-value k-point, away from Γ, VASP relaxed six defect structures with PBEsol, and then, with r²SCAN, the best at each charge that the defect held. A relaxation stops, often at its first step in the second functional, once it is predicted to gain under 4 meV more in the first or 8 meV in the second, and that gain is counted. One that runs out of steps may have up to 50 meV left. The size correction (after Kumagai and Oba) uses a static permittivity of 14 to 29 by axis, from our DFT code's perturbation theory with r²SCAN. That functional gives this crystal a direct gap of only 0.46 eV, so the permittivity is a rough one, from a coarse k-mesh that avoids the points of high symmetry. Of two sites it is on the one that is lowest at a charge of +2, by 0.44 eV in PBEsol. Its other charges were started only there, and on another site its levels may differ.", "The defect seems to be neutral at every Fermi level, with no level found in the gap. No positive state was found to be stable in the gap. No negative state was found to be stable in the gap.", "Counting from the valence-band top, the study from r²SCAN's energies, in the same gap, has no level in the gap.", "At a charge of 0, its 3 nearest Cu (at first 2.26 Å away) move about 0.25 Å inwards.", "No run was made at a negative charge, since the search stops where PBEsol shows no level of the defect's own for more electrons, so such a state isn't ruled out.", "The study in r²SCAN has these doubts, which the hybrid hasn't tested. A separate search, for the crystal's doping limits, found this defect lower, with a formation energy at the valence-band top of 1.36 eV at a charge of +2, though perhaps on another site. So a stable charge or a level may be missing or wrong here."]}, "run_times": {"this_property": ["Our DFT code, r²SCAN single point (16 atoms, 48 k-points): 18 s on 4 vCPUs (AMD EPYC).", "Our DFT code, HSE06 single point with band energies (16 atoms, 81 k-points, bands at 1 k-point): 3.9 min on 16 vCPUs (AMD EPYC).", "Our DFT code, HSE06 single point (16 atoms, 81 k-points): 3.2 min on 16 vCPUs (AMD EPYC).", "Our DFT code, r²SCAN single point with band energies (16 atoms, 81 k-points, bands at 4 k-points): 20 s on 4 vCPUs (AMD EPYC).", "Our DFT code, r²SCAN DFPT permittivity and Born charges with their ground state (16 atoms, 48 k-points): 6.2 min on 16 vCPUs (AMD EPYC).", "Our DFT code, r²SCAN DFPT Γ-point phonons with their ground state (16 atoms, 48 k-points): 50 min on 16 vCPUs (AMD EPYC).", "pydefect, finite-size charge corrections, 4 runs: 3 to 4 s each on 4 vCPUs, summing to 14 s.", "Its runs, timed or not, include those on the perfect crystal, and the semilocal search for the defect's structures."]}}